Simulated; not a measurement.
{"formula": "K2PtI6", "space_group": "P4/mnc", "property": "band gap under pressure", "method": {"name": "r²SCAN+rVV10, from cells of slightly less and more volume with the shape and atoms relaxed, at 0 K", "program": "dft", "known_error": "In our tests of r²SCAN on nine mostly stiff crystals without moments, the gap's dE/d ln V was on average 1.0 eV from the measured one and its dE/dP 7 meV per GPa, though a soft crystal's error per GPa can be many times that."}, "notes": ["The slopes leave out spin–orbit coupling, which can change them.", "The remaining notes are on the crystal's structure and ground state.", "With spin–orbit coupling a gap in r²SCAN+rVV10 is usually too narrow, so it needn't be nearer the real one than the gap without."], "caution": "Some of these results are doubtful; see the notes after them.", "structure": {"cell": {"a": 7.511, "c": 11.8}, "sites": [["K", "4d", 0, 0.5, 0.25], ["Pt", "2a", 0, 0, 0], ["I", "4e", 0, 0, 0.228], ["I", "8h", 0.196, 0.3007, 0]], "relaxed_in": "r²SCAN+rVV10", "starting_structure": "a measured one from the Crystallography Open Database"}, "values": {"gap_slope_with_pressure_meV_per_GPa": -62.9, "gap_slope_with_log_volume_eV": 1.06, "least_direct_gap_slope_with_log_volume_eV": 1.08, "hydrostatic_bulk_modulus_GPa": 16.8}, "ground_state": {"method": "r²SCAN+rVV10", "program": "dft", "energy_above_hull_meV_per_atom": 0, "band_gap_eV": 1.02, "band_gap_with_spin_orbit_eV": 0.71, "magnetic_order": "none"}, "notes_on_the_results": {"notes": ["With 2% less and more volume (steps of 0.02 in ln V), and the shape and atoms relaxed, the pressure changes by +0.36 and −0.31 GPa, which is a bulk modulus of 16.8 GPa. Each 1% of volume changes a by 0.38% and c by 0.25%.", "The r²SCAN+rVV10 gap changes by −23 meV when squeezed and by +19 meV when stretched, so dE/d ln V is 1.06 eV and dE/dP is −62.9 meV per GPa.", "The least direct gap changes by −24 meV when squeezed and by +19 meV when stretched, so its dE/d ln V is 1.08 eV and its dE/dP is −64.0 meV per GPa.", "Its elastic constants didn't settle whether the structure is mechanically stable, and these results are for it with its symmetry kept.", "The remaining notes are on the crystal's structure and ground state.", "Learned potentials relaxed some other structures of this formula and put them higher, and DFT didn't calculate them, so one may still be lower.", "The ground state's band edges weren't searched for again with spin–orbit coupling, so its gap with that may be too wide.", "In our tests on compounds of Rh, Ir, Pd, Pt or Au with oxygen or a halogen, so narrow a gap in r²SCAN+rVV10 was typically 45 to 65% narrower than HSE06's, which may itself be too wide."]}, "run_times": {"this_property": ["r²SCAN+rVV10 relaxation in a fixed cell, 7 runs (18 atoms, 64 k-points): from 12 s (1 step) to 36 s (4 steps) on 16 vCPUs (AMD EPYC), summing to 2.3 min.", "r²SCAN+rVV10 single point with band energies, 3 runs (18 atoms, bands at 21 k-points): from 11 s (18 k-points) to 17 s (36 k-points) on 16 vCPUs (AMD EPYC), summing to 42 s.", "Together these used 48 vCPU-minutes."]}}